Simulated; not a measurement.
{"formula": "CaCeN2", "space_group": "R-3m", "property": "refractive index and optical absorption", "method": {"name": "r²SCAN by independent particles, moved to HSE06's gap, without excitons, local fields, phonons or spin–orbit coupling", "program": "dft", "known_error": "In our tests on 54 crystals with direct gaps over 1.2 eV, it missed the refractive index measured below the gap by 3% on average, while Abbe numbers were about a quarter too high, and absorption near the edge was often only half the measured."}, "notes": ["r²SCAN misplaces the f levels of Ce, so the transitions from or to them are unreliable.", "The onsets share the error of HSE06's gap. In our three tests on gaps that end in an empty f level, HSE06 without spin–orbit coupling lay 0 to 1.1 eV above the measured optical gap.", "Coordinates of k are in the reciprocal axes of the conventional cell.", "The remaining notes are on the crystal's structure and ground state.", "The gap in r²SCAN is typically 20 to 30% too narrow, by our tests."], "caution": "Some of these results are doubtful; see the notes after them.", "structure": {"cell": {"a": 3.567, "c": 17.087}, "sites": [["Ca", "3a", 0, 0, 0], ["Ce", "3b", 0, 0, 0.5], ["N", "6c", 0, 0, 0.2406]], "relaxed_in": "r²SCAN", "starting_structure": "a calculated one from the Alexandria database"}, "values": {"refractive_index_at_long_wavelengths": 2.74, "electronic_permittivity": 7.5, "refractive_index_at_589_nm": 3.15, "refractive_index_at_589_nm_by_polarisation": {"across c": 3.27, "along c": 2.87}, "birefringence_at_long_wavelengths": 0.257, "birefringence_at_589_nm": 0.405, "abbe_number": null, "onset_of_direct_absorption_at_1_per_μm_eV": 2.47, "onset_above_band_gap_eV": 0.0, "onset_of_direct_absorption_at_10_per_μm_eV": 2.62, "direct_absorption_at_589_nm_per_μm": 0, "efficiency_of_an_ideal_solar_cell_0.5_μm_thick_by_direct_absorption_percent": 13.1}, "ground_state": {"method": "r²SCAN", "program": "dft", "energy_above_hull_meV_per_atom": 0, "magnetic_order": "none"}, "notes_on_the_results": {"notes": ["Every transition is moved up by 0.68 eV, which makes the least direct gap 2.47 eV, as in HSE06. That is also its band gap.", "The transition across r²SCAN's least direct gap, at a point near k = (0, 0.4, 1.43), is weak: its Kane energy 2|p|²/m is 0.25 eV, as a mean over polarisations (0.38 across c and 0.00 along c). No transition at that point up to 3.0 eV higher has a mean Kane energy of 1 eV.", "Some polarisation reaches 1 per μm at 2.47 eV, and at 2.57 eV all of them do, a spread of 0.11 eV. By axis, it is first reached at 2.47 eV across c and 2.57 eV along c.", "Up to 9 eV, the mean ε₂, smoothed by 0.1 eV, has peaks of 11 at 3.0 eV and 9.2 at 4.1 eV.", "The mean index rises by 0.7516 from 656 to 486 nm, for an Abbe number of 2.9, which doesn't count, since the crystal absorbs at or near those wavelengths.", "Sunlight (AM1.5G) offers 6.6 mA/cm² above the band gap of 2.47 eV, of which a film 500 nm thick on a mirror, with no reflection at its front, absorbs 6.5. With only the radiative loss of a perfect absorber with that gap, a film's efficiency would be 13.1%.", "Spin–orbit coupling, which is left out, narrows the band gap by 0.09 eV, and may move the onsets by as much.", "The remaining notes are on the crystal's structure and ground state.", "Learned potentials relaxed some other structures of this formula and put them higher, and DFT didn't calculate them, so one may still be lower."]}, "run_times": {"this_property": ["HSE06 single point with band energies (4 atoms, 196 k-points, bands at 5 k-points): 37 s on 16 vCPUs (AMD EPYC).", "r²SCAN single point with independent-particle optics (4 atoms, 256 k-points, 47 bands, k·p interpolation between the k-points): 14 s on 4 vCPUs (AMD EPYC).", "r²SCAN single point with independent-particle optics (4 atoms, 256 k-points, 1 k-point for the optics, 24 empty bands): 5 s on 4 vCPUs (AMD EPYC).", "Together these used 11 vCPU-minutes."]}}